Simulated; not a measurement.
{"formula": "Na2S4O6·2H2O", "space_group": "C2", "property": "Pockels effect", "method": {"name": "r²SCAN perturbation theory for χ⁽²⁾, the Raman tensors, the Born charges and the vibrations at Γ, in a clamped cell at 0 K and at low optical frequency", "program": "The DFT code, with our own scripts for combining those by Veithen, Gonze and Ghosez's formula", "known_error": "In our tests on ten bulk crystals with gaps over 1.5 eV in r²SCAN, a main entry was typically 16% from the measured one and 0.6 to 1.3 times it, but three or four times off against films of AlN and GaN, and other entries were rougher."}, "notes": ["r is in Voigt's notation, with x along a, y along b and z normal to both. Symmetry gives the entries that aren't listed, and all change sign in the inverted crystal.", "Each largest value is over all polarisations of the light and directions of the field. The field's sense, which isn't given, is the one that makes r positive, and its parts' signs follow that.", "A field E changes the refractive index n by −n³rE/2.", "The groups that contain hydrogen are held in one orientation here. In a real crystal such groups often turn or are disordered, which can average their share of the effect away.", "The electrons' and the ions' parts are given for the six largest entries only.", "The remaining notes are on the crystal's structure and ground state.", "The gap in r²SCAN is typically 20 to 30% too narrow, by our tests."], "values": {"largest_r_pm_per_V": 2.75, "largest_n3r_pm_per_V": 11.1, "largest_n3r_over_the_permittivity_along_the_field_pm_per_V": 2.11, "of_the_largest_r": {"light_polarised": "at θ = 48° from z and φ = 109° from x", "field": "at θ = 19° from z and φ = 174° from x", "electrons_part_pm_per_V": 0.05, "ions_part_pm_per_V": 2.7, "clamped_permittivity_along_the_field": 5.45, "vibrations_that_give_most": [{"frequency_cm-1": 111, "part_pm_per_V": 0.84, "kinetic_energy": "61% on O and 32% on S"}, {"frequency_cm-1": 147, "part_pm_per_V": 0.44, "kinetic_energy": "51% on O and 46% on S"}, {"frequency_cm-1": 97, "part_pm_per_V": 0.31, "kinetic_energy": "83% on O"}]}, "of_the_largest_n3r_over_the_permittivity": {"light_polarised": "at θ = 49° from z and φ = 116° from x", "field": "at θ = 5° from z and φ = 146° from x", "refractive_index": 1.599, "r_pm_per_V": 2.63, "electrons_part_pm_per_V": 0.06, "ions_part_pm_per_V": 2.57, "clamped_permittivity_along_the_field": 5.09, "vibrations_that_give_most": [{"frequency_cm-1": 111, "part_pm_per_V": 0.83, "kinetic_energy": "61% on O and 32% on S"}, {"frequency_cm-1": 147, "part_pm_per_V": 0.39, "kinetic_energy": "51% on O and 46% on S"}]}, "r_pm_per_V": {"r43": 2.45, "r63": -0.87, "r41": -0.79, "r12": -0.61, "r32": 0.55, "r61": 0.4, "r22": -0.27, "r52": -0.04}, "electrons_parts_pm_per_V": {"r43": 0.18, "r63": 0.18, "r41": 0.19, "r12": 0.08, "r32": 0.18, "r61": 0.07}, "ions_parts_pm_per_V": {"r43": 2.27, "r63": -1.06, "r41": -0.98, "r12": -0.69, "r32": 0.36, "r61": 0.33}, "refractive_indices_for_light_polarised": {"at θ = 34° from z and φ = 0° from x": 1.542, "along b": 1.553, "at θ = 56° from z and φ = 180° from x": 1.679}}, "structure": {"cell": {"a": 14.514, "b": 6.331, "c": 5.42, "beta": 105.7}, "sites": [["Na", "4c", 0.2278, 0, 0.4784], ["H", "4c", 0.086, 0.6464, 0.258], ["H", "4c", 0.0975, 0.6559, 0.5519], ["S", "4c", 0.0234, 0.085, 0.8414], ["S", "4c", 0.1343, 0.3193, 0.9168], ["O", "4c", 0.0892, 0.5271, 0.8836], ["O", "4c", 0.1245, 0.7058, 0.4171], ["O", "4c", 0.1813, 0.2672, 0.7183], ["O", "4c", 0.193, 0.2801, 0.1767]], "relaxed_in": "r²SCAN", "starting_structure": "a calculated one from the Materials Project"}, "ground_state": {"method": "r²SCAN", "program": "dft", "energy_above_hull_meV_per_atom": 40, "magnetic_order": "none"}, "notes_on_the_results": {"notes": ["The electrons' response keeps r²SCAN's own gap, which is about 4.4 eV on its k-mesh, though a mesh can miss the band edges. The cell is clamped, as above its acoustic resonances, so the part that a piezoelectric strain adds is left out.", "An assumed error of 0.06 eV/Å² in the force constants could change the largest r by about 0.31 pm/V.", "The product n³r is largest for about the same light and field as r.", "An assumed error of 0.06 eV/Å² in the force constants could change the r in the largest n³r over the permittivity by about 0.27 pm/V."]}, "run_times": {"this_property": ["r²SCAN DFPT Raman tensors and χ⁽²⁾ with their ground state (18 atoms, 3×3×3 k-mesh, 150-point k-mesh for the density and further k-points of its own for the field's response): 1.9 min on 16 vCPUs (AMD EPYC).", "r²SCAN DFPT Γ-point phonons, permittivity and Born charges with their ground state (18 atoms, 48 k-points, further k-points of its own for the field's response): 43 s on 16 vCPUs (AMD EPYC).", "Together these used 41 vCPU-minutes."]}}